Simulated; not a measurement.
{"formula": "TiAs2O7", "space_group": "C2/c", "property": "point defect", "of": {"defect": "As on Ti's site"}, "method": {"name": "r²SCAN supercell at one k-point, searched from several starting structures in PBEsol, corrected for its size, and set against HSE06's band edges", "program": "VASP 6.6.1, with our DFT code for the band edges and the permittivity, and pydefect 0.10.1 for the correction", "known_error": "This sort of defect wasn't checked systematically, but donors' levels deeper than 0.1 eV were 0.4 eV from measured ones on average, and anion vacancies' 0.6 eV; formation energies were 0.5 eV off for Schottky and Frenkel pairs, nearly all in halides, and a like calculation of neutral oxygen vacancies was 0.8 eV off."}, "notes": ["Charges from +1 to −1 were calculated, in a supercell of 80 atoms whose images lie 10.3 Å apart. There, at one mean-value k-point, away from Γ, VASP relaxed nine defect structures with PBEsol, and then, with r²SCAN, the best at each charge that the defect held. A relaxation stops, often at its first step in the second functional, once it is predicted to gain under 4 meV more in the first or 8 meV in the second, and that gain is counted. One that runs out of steps may have up to 50 meV left. The size correction (after Kumagai and Oba) uses a static permittivity of 14 to 21 by axis.", "Only the nearest neighbours are listed, so longer bonds may be left out. In such a compound of Ti, HSE06's gap may be too wide as well as too narrow, and the levels' depths err with it. The edges' error also passes into the formation energies of charged states, and of those with a shallow or localised carrier.", "The remaining notes are on the crystal's structure and ground state.", "In a wide-gap oxide of Ti, V, Nb, Ta, Mo or W, the gap in r²SCAN is typically 0 to 15% below the measured edge of absorption, by our tests."], "caution": "Some of these results are doubtful; see the notes after them.", "values": {"host_band_gap_eV": 4.58, "stable_charges": [1, -1], "further_charges_may_be_stable": true, "transition_levels": [{"charges": "+1/-1", "above_valence_band_eV": 3.27, "below_conduction_band_eV": 1.31}], "formation_energy_with_fermi_level_at_valence_band_top_eV": {"+1": -2.02, "0": 1.34, "-1": 4.53}, "formation_energy_with_fermi_level_in_mid_gap_eV": 0.27, "growth_for_these_energies": {"favours_the_defect": "most", "chemical_potentials_from_elements_at_0_K_eV": {"As": -1.51, "Ti": -8.18}, "in_equilibrium_with": ["O₂ gas at 1000 K and 1 bar", "solid AsO₂ from the Materials Project"]}, "opposite_growth": {"chemical_potentials_from_elements_at_0_K_eV": {"As": -1.72, "Ti": -7.78}, "in_equilibrium_with": ["O₂ gas at 1000 K and 1 bar", "solid TiO₂ from the Materials Project"], "adds_to_formation_energy_eV": 0.61}, "capture_of_a_carrier": {"charge_before": -1, "captures": "hole", "zero_phonon_line_eV": 3.18, "relaxation_energy_eV": 0.94, "mean_phonon_energy_meV": 79, "huang_rhys_factor": 12.0, "classical_barrier_to_nonradiative_capture_eV": 1.33, "emission_peak_if_radiative_eV": 2.24, "emission_width_at_300_K_eV": 0.67}}, "structure": {"cell": {"a": 6.903, "b": 7.973, "c": 9.459, "beta": 103.96}, "sites": [["Ti", "4a", 0, 0, 0], ["As", "8f", 0.1945, 0.3664, 0.1988], ["O", "4e", 0, 0.4716, 0.25], ["O", "8f", 0.1059, 0.1817, 0.13], ["O", "8f", 0.1296, 0.1607, 0.6466], ["O", "8f", 0.2408, 0.0086, 0.9228]], "relaxed_in": "r²SCAN", "starting_structure": "a measured one from the Crystallography Open Database"}, "ground_state": {"method": "r²SCAN", "program": "our DFT code", "energy_above_hull_meV_per_atom": 0, "magnetic_order": "none"}, "notes_on_the_results": {"notes": ["Aligned by the mean electrostatic potential, HSE06's valence-band top lies 0.79 eV below r²SCAN's, and its conduction-band bottom 0.54 eV above r²SCAN's, whose gap is 3.26 eV with the supercell's settings. Unless it is said below, a deep level stays put while those edges move, so its depth changes by that edge's shift.", "The level (+1/−1) takes more than one electron at once, but there the charge 0 lies 0.09 eV higher, so near that a negative U isn't shown.", "At a charge of +1, it has 6 O at 1.83 to 1.87 Å, where Ti had 6 O at 1.93 to 1.97 Å. At a charge of −1, it has 6 O at 2.00 to 2.09 Å, where Ti had 6 O at 1.93 to 1.97 Å.", "At a charge of −1 the defect can capture a hole from the valence-band top, which frees 3.18 eV. The atoms then move, by 2.2 amu^½ Å in mass-weighted distance, and give 0.94 eV to phonons, so the emission peaks at 2.24 eV. Of that relaxation, 0.34 eV is the correction for the cell's size, mostly for the ions' polarisation beyond it. The motion and its forces are only those within the cell. By the forces that set off that motion, the phonons' mean energy is 79 meV, and so the Huang–Rhys factor is 12. That makes the band 0.64 eV wide at half its height in the cold, and 0.67 eV at 300 K. The two states' parabolas cross 1.3 eV up, which is the classical barrier to capture without light. Any error in HSE06's gap passes into these energies. This capture is at the level (0/−1), 3.18 eV above the valence-band top and 1.40 eV below the conduction-band bottom. That isn't among the levels above, since the state at a charge of 0 misses being stable by 0.09 eV where it comes nearest. In that state, with one unpaired electron and 48% of the atoms' spin on one As and two O, it has 6 O at 1.94 to 1.97 Å, where Ti had 6 O at 1.93 to 1.97 Å. Stiff modes rule the phonons' mean energy, so the Huang–Rhys factor is a lower bound. The hole is taken from its band's edge, though by this method it first traps itself in this crystal, by 0.76 eV, which would lower the zero-phonon line by as much. In our tests in GaN, this method's emission peaks were 0.15 to 0.9 eV too low.", "O₂ is taken as no richer than at 1000 K and 1 bar, and all else is at 0 K. With the Fermi level less than 2.02 eV above the valence-band top, or less than 0.05 eV below the conduction-band bottom, its energy is below zero, so it would form until it had pushed the Fermi level back.", "Another form of this crystal is 5 meV per atom lower, so this one may be unstable to a distortion that this supercell can't hold."]}, "run_times": {"this_property": ["Our DFT code, r²SCAN single point (20 atoms, 45 k-points): 10 s on 4 vCPUs (AMD EPYC).", "Our DFT code, HSE06 single point with band energies (20 atoms, 30 k-points, bands at 3 k-points): 74 s on 16 vCPUs (AMD EPYC).", "Our DFT code, r²SCAN single point with band energies (20 atoms, 75 k-points, bands at 4 k-points): 29 s on 4 vCPUs (AMD EPYC).", "Our DFT code, r²SCAN DFPT Γ-point phonons, permittivity and Born charges with their ground state (20 atoms, 45 k-points, further k-points of its own for the field's response): 58 s on 16 vCPUs (AMD EPYC).", "pydefect, finite-size charge corrections, 9 runs: 2 to 3 s each on 4 vCPUs (AMD EPYC), summing to 20 s.", "Its runs, timed or not, include those on the perfect crystal, and any on an element, but not those behind its hull of competing phases."]}}